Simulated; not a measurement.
{"material": "amorphous Ga₀.₅Mg₀.₅O₀.₉₁N₀.₂₃ on 4H-SiC", "family": "amorphous insulators on GaN and silicon carbide", "design": {"channel": "4H-SiC", "host": "Ga", "guest": "Mg", "share": 0.5, "nitrogen": 0.2}, "what": "one cell of amorphous Ga₀.₅Mg₀.₅O₀.₉₁N₀.₂₃", "formula": "Ga30Mg30N14O54", "method": "Quenched from the melt with the learned potential PET-MAD, which also gave the vibrations, and relaxed with its cell in r²SCAN (our DFT code). The gap with vibrations is from one snapshot, so its difference from the gap at rest is noisy. A gap is at Γ. It passes over one filled level for every 20 anions, and up to as many empty ones that are spread over fewer than ten atoms. The optical permittivity is from r²SCAN in VASP.", "check_against_measurements": {"summary": "Barriers for holes were compared with 18 photoemission values from three groups, mostly of simple oxides on GaN. A change of insulator within one group's values was 0.63 eV off, against 1.03 eV for predicting no change, but among the metal oxides alone it was hardly better than predicting no change. Barriers for electrons failed the same check (1.6 eV off, no better than no change), and oxynitrides, the interface's own dipole and the other properties are unchecked.", "properties": {"barrier for holes": {"bar": "missed, with an error in a change of 0.63 eV, where 0.5 was allowed and predicting no change gives 1.03", "least_change_taken_as_resolved": "0.65 eV"}}, "failed": {"barrier for electrons": "an error in a change of 1.63 eV, against a bar of 0.50 and 1.60 for predicting no change"}}, "known_limit": "Against 12 measured cases on GaN and SiC, ten of this method's conduction edges were within about 0.8 eV, as often high as low. MgO's was about 3 eV too low, and that of an oxide of Al and Ti 1.5 eV too high. So a change in the barrier for electrons between insulators was no better than predicting none.", "caveats": ["By our own rule, a cell is partly crystallised if its cations' strongest Bragg peak is over half a perfect crystal's. Glassy ones have 0.15 to 0.4 of it, and some lie between.", "The hybrid's gaps of these glasses can miss those of real films by about 2 eV either way. Silica's is 9.9 eV against a measured 8.9 (Afanas'ev and Stesmans, 2000), and MgO's barriers on GaN are 2.3 eV for holes and 0.1 for electrons, against a measured 1.2 and 2.8 (Supardan and colleagues, 2019)."], "quench_ps": 14.7, "partly_crystallised": false, "density_g_cm3": 4.096, "optical_permittivity_zz": 3.571, "gap_ev": {"r2scan": 2.281, "hse06": 3.163, "dielectric_dependent_pbe0": 4.137, "dielectric_dependent_pbe0_with_vibrations": 3.691}, "cations": {"Ga": {"anions_around": 4.1, "median_bond_angstrom": 1.902}, "Mg": {"anions_around": 4.433, "median_bond_angstrom": 2.024}}, "largest_force_left_ev_angstrom": 0.009, "structure_from_learned_potential": {"lattice_angstrom": [[11.597, 0.0, 0.0], [0.0, 11.597, 0.0], [0.0, 0.0, 11.597]], "sites_fractional": [["Ga", 0.7169, 0.3542, 0.6016], ["Mg", 0.5289, 0.528, 0.6062], ["Mg", 0.2599, 0.9363, 0.0238], ["O", 0.2823, 0.8423, 0.4096], ["O", 0.3726, 0.4736, 0.7009], ["O", 0.6111, 0.6613, 0.9554], ["Ga", 0.1008, 0.1183, 0.0255], ["O", 0.965, 0.153, 0.6338], ["N", 0.9556, 0.6928, 0.1488], ["O", 0.8744, 0.8229, 0.4919], ["Mg", 0.2976, 0.657, 0.1587], ["Mg", 0.7991, 0.1244, 0.6625], ["O", 0.5142, 0.6649, 0.7346], ["N", 0.4036, 0.9262, 0.9253], ["Ga", 0.3355, 0.0057, 0.8066], ["Mg", 0.7568, 0.1307, 0.0497], ["Ga", 0.5901, 0.5563, 0.8343], ["O", 0.1021, 0.7171, 0.5036], ["Mg", 0.74, 0.7358, 0.8607], ["O", 0.6778, 0.5016, 0.7172], ["Mg", 0.5947, 0.0299, 0.5636], ["Mg", 0.798, 0.9598, 0.4384], ["O", 0.2132, 0.9372, 0.7398], ["Ga", 0.5614, 0.6308, 0.3759], ["O", 0.7565, 0.456, 0.4905], ["O", 0.3669, 0.6751, 0.5474], ["O", 0.8449, 0.5767, 0.9086], ["O", 0.5135, 0.8806, 0.5893], ["Mg", 0.7954, 0.6267, 0.5285], ["O", 0.8872, 0.6222, 0.3837], ["O", 0.5083, 0.1904, 0.0163], ["Ga", 0.755, 0.2027, 0.3648], ["O", 0.6379, 0.0034, 0.3932], ["Mg", 0.164, 0.3935, 0.3858], ["O", 0.0745, 0.7351, 0.9227], ["Ga", 0.9343, 0.6925, 0.9877], ["O", 0.9805, 0.903, 0.7376], ["N", 0.2649, 0.1183, 0.0612], ["O", 0.1462, 0.346, 0.7014], ["O", 0.0569, 0.9, 0.3042], ["O", 0.7374, 0.8298, 0.2272], ["Ga", 0.8612, 0.8597, 0.6447], ["Mg", 0.6062, 0.3168, 0.9872], ["O", 0.5912, 0.2825, 0.3348], ["Mg", 0.8417, 0.5054, 0.7535], ["Mg", 0.4792, 0.7723, 0.8867], ["Ga", 0.2412, 0.4113, 0.0837], ["Ga", 0.4835, 0.317, 0.46], ["N", 0.3364, 0.1696, 0.7937], ["Ga", 0.1855, 0.2532, 0.8254], ["Ga", 0.0169, 0.1559, 0.4821], ["Mg", 0.5015, 0.0989, 0.3281], ["O", 0.9568, 0.4236, 0.0841], ["O", 0.0387, 0.4519, 0.2872], ["Mg", 0.1145, 0.8077, 0.7723], ["Mg", 0.3608, 0.8916, 0.2577], ["O", 0.5015, 0.9772, 0.2029], ["O", 0.6669, 0.4243, 0.1053], ["Ga", 0.6033, 0.8835, 0.2873], ["O", 0.9, 0.0907, 0.3865], ["O", 0.184, 0.5081, 0.5219], ["Ga", 0.9247, 0.0805, 0.2213], ["Ga", 0.0345, 0.5509, 0.1588], ["O", 0.8181, 0.0674, 0.8307], ["O", 0.6049, 0.1073, 0.7242], ["O", 0.886, 0.0178, 0.0799], ["Ga", 0.4262, 0.809, 0.4813], ["Ga", 0.2947, 0.1502, 0.4719], ["O", 0.8365, 0.3284, 0.7184], ["Ga", 0.6133, 0.7718, 0.6555], ["Ga", 0.1922, 0.6325, 0.933], ["N", 0.3154, 0.3137, 0.4786], ["O", 0.7714, 0.2767, 0.9639], ["O", 0.8275, 0.343, 0.2968], ["Mg", 0.9897, 0.333, 0.634], ["Mg", 0.0852, 0.0404, 0.6888], ["O", 0.6272, 0.8536, 0.8029], ["Mg", 0.9107, 0.4541, 0.4114], ["O", 0.6216, 0.6578, 0.5233], ["Ga", 0.3618, 0.2054, 0.9605], ["Ga", 0.2409, 0.6647, 0.4488], ["N", 0.2787, 0.3514, 0.9385], ["Mg", 0.943, 0.9647, 0.9098], ["Mg", 0.5735, 0.5656, 0.0947], ["Mg", 0.3343, 0.6463, 0.7122], ["O", 0.6607, 0.9996, 0.9954], ["Ga", 0.3659, 0.4707, 0.8696], ["O", 0.4814, 0.4863, 0.403], ["Ga", 0.246, 0.1794, 0.2114], ["Ga", 0.3695, 0.4675, 0.2846], ["O", 0.6628, 0.5753, 0.2626], ["Ga", 0.9743, 0.3244, 0.2059], ["N", 0.4937, 0.7721, 0.3345], ["Ga", 0.6664, 0.0071, 0.8332], ["O", 0.7646, 0.1378, 0.2197], ["O", 0.7758, 0.7258, 0.6875], ["O", 0.7344, 0.2067, 0.523], ["O", 0.4231, 0.5408, 0.1538], ["Ga", 0.2651, 0.3976, 0.6091], ["Mg", 0.8874, 0.223, 0.853], ["O", 0.5515, 0.348, 0.6024], ["Ga", 0.6807, 0.4102, 0.2654], ["O", 0.9458, 0.5221, 0.6222], ["O", 0.847, 0.8212, 0.9496], ["O", 0.2563, 0.8192, 0.1463], ["O", 0.0905, 0.9535, 0.0135], ["N", 0.1736, 0.5562, 0.0752], ["Mg", 0.9884, 0.7611, 0.3919], ["O", 0.022, 0.3156, 0.4648], ["O", 0.1639, 0.6513, 0.7308], ["N", 0.3458, 0.6333, 0.894], ["Ga", 0.0806, 0.5978, 0.6091], ["O", 0.2627, 0.5892, 0.3138], ["O", 0.5202, 0.4343, 0.9037], ["Ga", 0.176, 0.9655, 0.3899], ["Mg", 0.7696, 0.8963, 0.078], ["Mg", 0.0793, 0.8386, 0.145], ["O", 0.4646, 0.1402, 0.5076], ["N", 0.0517, 0.1814, 0.1851], ["Mg", 0.8129, 0.4345, 0.0119], ["Mg", 0.5017, 0.0217, 0.0396], ["N", 0.2701, 0.3451, 0.2294], ["Mg", 0.4774, 0.2093, 0.6871], ["Mg", 0.8072, 0.6763, 0.2498], ["N", 0.3042, 0.073, 0.3222], ["O", 0.755, 0.9724, 0.6056], ["N", 0.1531, 0.0705, 0.5135], ["N", 0.0559, 0.169, 0.8766]]}, "structure_after_r2scan": {"lattice_angstrom": [[11.429, -0.186, -0.168], [-0.186, 11.115, 0.472], [-0.168, 0.472, 12.411]], "sites_fractional": [["Ga", 0.717, 0.335, 0.5861], ["Mg", 0.5489, 0.5429, 0.6148], ["Mg", 0.2615, 0.9338, 0.037], ["O", 0.3044, 0.8296, 0.4074], ["O", 0.3623, 0.453, 0.708], ["O", 0.5979, 0.6493, 0.9503], ["Ga", 0.0758, 0.0874, 0.0171], ["O", 0.9783, 0.1336, 0.6096], ["N", 0.9515, 0.6967, 0.1289], ["O", 0.8671, 0.8113, 0.5108], ["Mg", 0.2941, 0.6598, 0.1847], ["Mg", 0.817, 0.1157, 0.6519], ["O", 0.5181, 0.6707, 0.7287], ["N", 0.4031, 0.9269, 0.9439], ["Ga", 0.3397, 0.0195, 0.8265], ["Mg", 0.79, 0.1446, 0.0631], ["Ga", 0.5842, 0.5514, 0.8333], ["O", 0.1102, 0.7292, 0.4707], ["Mg", 0.7309, 0.7445, 0.88], ["O", 0.678, 0.4969, 0.7346], ["Mg", 0.5784, 0.065, 0.5778], ["Mg", 0.7749, 0.9513, 0.4681], ["O", 0.229, 0.952, 0.7424], ["Ga", 0.5804, 0.6123, 0.3665], ["O", 0.7751, 0.4523, 0.4963], ["O", 0.3892, 0.6498, 0.5402], ["O", 0.84, 0.588, 0.9129], ["O", 0.5189, 0.8865, 0.5777], ["Mg", 0.8035, 0.6271, 0.5138], ["O", 0.8812, 0.6351, 0.3714], ["O", 0.4861, 0.1928, 0.0309], ["Ga", 0.7425, 0.1709, 0.3551], ["O", 0.6453, 0.0087, 0.3769], ["Mg", 0.1637, 0.4152, 0.3937], ["O", 0.0721, 0.6979, 0.8917], ["Ga", 0.9443, 0.7036, 0.9767], ["O", 0.9935, 0.8964, 0.7269], ["N", 0.2271, 0.1125, 0.0796], ["O", 0.1296, 0.3396, 0.7061], ["O", 0.0424, 0.9122, 0.2948], ["O", 0.7416, 0.8353, 0.2043], ["Ga", 0.8654, 0.8453, 0.6533], ["Mg", 0.6006, 0.3119, 0.99], ["O", 0.6047, 0.2567, 0.3013], ["Mg", 0.8336, 0.5652, 0.7533], ["Mg", 0.4671, 0.7707, 0.8915], ["Ga", 0.2386, 0.4127, 0.0887], ["Ga", 0.4636, 0.3214, 0.4831], ["N", 0.3241, 0.1867, 0.8265], ["Ga", 0.1655, 0.2494, 0.8348], ["Ga", 0.0226, 0.1561, 0.457], ["Mg", 0.4959, 0.1119, 0.3138], ["O", 0.9558, 0.4112, 0.1002], ["O", 0.0375, 0.4664, 0.2886], ["Mg", 0.135, 0.8063, 0.7752], ["Mg", 0.3685, 0.8949, 0.2647], ["O", 0.5047, 0.9848, 0.199], ["O", 0.6675, 0.4234, 0.093], ["Ga", 0.6173, 0.8906, 0.2735], ["O", 0.8852, 0.0734, 0.403], ["O", 0.1723, 0.5151, 0.5299], ["Ga", 0.9432, 0.0593, 0.2523], ["Ga", 0.0331, 0.5531, 0.1546], ["O", 0.8128, 0.0642, 0.8101], ["O", 0.5702, 0.12, 0.7406], ["O", 0.9335, 0.0322, 0.0956], ["Ga", 0.4658, 0.7872, 0.4739], ["Ga", 0.293, 0.1453, 0.4578], ["O", 0.8317, 0.296, 0.6934], ["Ga", 0.6169, 0.8123, 0.6818], ["Ga", 0.2035, 0.6292, 0.9481], ["N", 0.2968, 0.313, 0.4913], ["O", 0.7684, 0.2808, 0.9566], ["O", 0.8259, 0.3384, 0.3027], ["Mg", 0.9858, 0.3112, 0.6221], ["Mg", 0.1038, 0.0231, 0.65], ["O", 0.6116, 0.8666, 0.8213], ["Mg", 0.9066, 0.4558, 0.4], ["O", 0.6308, 0.6479, 0.5047], ["Ga", 0.3342, 0.2053, 0.9846], ["Ga", 0.2538, 0.6604, 0.4476], ["N", 0.2514, 0.3572, 0.9508], ["Mg", 0.9557, 0.9736, 0.8647], ["Mg", 0.5766, 0.5712, 0.0988], ["Mg", 0.3421, 0.6441, 0.6977], ["O", 0.6811, 0.0205, 0.9971], ["Ga", 0.3491, 0.4605, 0.8631], ["O", 0.4966, 0.4562, 0.382], ["Ga", 0.2196, 0.1723, 0.2212], ["Ga", 0.3772, 0.4549, 0.2769], ["O", 0.6689, 0.5635, 0.2504], ["Ga", 0.9722, 0.3222, 0.2329], ["N", 0.5123, 0.7653, 0.3303], ["Ga", 0.6594, 0.026, 0.8421], ["O", 0.7918, 0.1265, 0.2171], ["O", 0.7635, 0.7332, 0.7214], ["O", 0.7148, 0.1842, 0.5206], ["O", 0.426, 0.5568, 0.1596], ["Ga", 0.2479, 0.3905, 0.6134], ["Mg", 0.8654, 0.2285, 0.8422], ["O", 0.5522, 0.3563, 0.6049], ["Ga", 0.6824, 0.3924, 0.2435], ["O", 0.9324, 0.5826, 0.6301], ["O", 0.8547, 0.8393, 0.9405], ["O", 0.2492, 0.8253, 0.1678], ["O", 0.0934, 0.9205, 0.9906], ["N", 0.1799, 0.5677, 0.0881], ["Mg", 0.973, 0.7786, 0.396], ["O", 0.0202, 0.3251, 0.467], ["O", 0.1819, 0.6856, 0.6892], ["N", 0.3394, 0.6293, 0.8744], ["Ga", 0.0794, 0.6263, 0.595], ["O", 0.2702, 0.5692, 0.329], ["O", 0.5077, 0.4056, 0.8771], ["Ga", 0.1856, 0.9477, 0.3874], ["Mg", 0.8022, 0.9071, 0.0696], ["Mg", 0.0718, 0.8432, 0.148], ["O", 0.4647, 0.1514, 0.4764], ["N", 0.0569, 0.1847, 0.2714], ["Mg", 0.8193, 0.4375, 0.0096], ["Mg", 0.5171, 0.0219, 0.0442], ["N", 0.2769, 0.3373, 0.2229], ["Mg", 0.4791, 0.2736, 0.7521], ["Mg", 0.8118, 0.677, 0.2332], ["N", 0.3057, 0.0668, 0.321], ["O", 0.7392, 0.9547, 0.6226], ["N", 0.1537, 0.0518, 0.495], ["N", 0.0299, 0.1633, 0.883]]}, "run_times": ["r²SCAN and HSE06 on the channel's crystal in our DFT code (8 atoms): 8 s on 16 vCPUs (Intel Xeon).", "melt, quench and vibrations of the glass with PET-MAD, 6 runs (128 atoms): 1,529 to 3,275 s each on 4 vCPUs (AMD EPYC, Intel Xeon).", "r²SCAN relaxation of the glass in our DFT code, 6 runs (128 atoms): 129 to 700 s each on 16 vCPUs (AMD EPYC, Intel Xeon).", "levels of the glass in our DFT code, once with HSE06 and twice with dielectric-dependent PBE0, 6 runs (128 atoms): 369 to 1,504 s each on 16 vCPUs (AMD EPYC, Intel Xeon).", "melt and quench of the insulator on the channel with PET-MAD, 10 runs (303 atoms): 773 to 2,758 s each on 16 vCPUs (AMD EPYC, Intel Xeon).", "r²SCAN relaxation of the stack in our DFT code, 10 runs (399 atoms): 201 to 541 s each on 16 vCPUs (AMD EPYC, Intel Xeon)."]}